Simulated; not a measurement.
{"formula": "KCeZnSe3", "space_group": "Cmcm", "property": "electric field gradients and quadrupole couplings", "method": {"name": "r²SCAN+rVV10", "program": "dft", "known_error": "In our tests on 74 crystals, none a known magnet or with a U, 83 quadrupole couplings lay typically 10% from the measured ones, but small ones can be far off, and in four salts with nearly degenerate d orbitals Fe's Mössbauer splittings were mostly 1.6 to 3 times too large."}, "notes": ["The gradients are for atoms at rest. Vzz is the tensor's principal value of largest size. A coupling is the size of eQVzz/h, for the isotope's tabulated quadrupole moment Q (Stone, IAEA, INDC(NDS)-0833, 2021). A site's number counts its element's sites in the structure's order.", "Spin–orbit coupling is left out, which can move the gradients at and beside Ce. In our tests it moved some heavy elements' by next to nothing, and Bi's in Bi₂Se₃ by over half.", "The gradients are those of the magnetic state, whose order, uneven filling of the orbitals or slight distortion can give a site a gradient or an asymmetry that the structure's symmetry forbids. Where it makes a site's atoms differ, the largest is given. An NQR line leaves out the hyperfine field of that order, which would split it.", "The remaining notes are on the crystal's structure and ground state.", "r²SCAN leaves the 4f electron of trivalent Ce at the Fermi level, which can make an insulator a metal. A partly filled 4f shell has several states in r²SCAN, and a calculation can end in one that is up to 0.1 eV per atom above the lowest.", "r²SCAN+rVV10 can choose the wrong magnetic order, or give one to a crystal that really has none."], "caution": "The crystal's structure or ground state is in some doubt; see the notes after the results.", "values": {"sites": {"K": {"Vzz_1e21_V_per_m2": -0.4, "asymmetry": 0.12, "isotope": "39K", "quadrupole_coupling_size_MHz": 0.579, "highest_NQR_line_MHz": 0.29}, "Ce": {"Vzz_1e21_V_per_m2": null}, "Zn": {"Vzz_1e21_V_per_m2": -4.21, "asymmetry": 0.23, "Vzz_axis": "along c", "isotope": "67Zn", "quadrupole_coupling_size_MHz": 12.4, "highest_NQR_line_MHz": 3.68}, "Se1": {"Vzz_1e21_V_per_m2": 14.3, "asymmetry": 0.72}, "Se2": {"Vzz_1e21_V_per_m2": 17.8, "asymmetry": 0.1}}}, "structure": {"cell": {"a": 4.234, "b": 14.258, "c": 11.321}, "sites": [["K", "4c", 0, 0.2542, 0.25], ["Ce", "4a", 0, 0, 0], ["Zn", "4c", 0, 0.5381, 0.25], ["Se", "4c", 0, 0.9343, 0.25], ["Se", "8f", 0, 0.3668, 0.5723]], "relaxed_in": "r²SCAN+rVV10", "starting_structure": "a calculated one from the Open Quantum Materials Database"}, "ground_state": {"method": "r²SCAN+rVV10", "program": "dft", "energy_above_hull_meV_per_atom": 26, "magnetic_order": "antiferromagnetic", "kind_of_order_is_decided_in_this_method": false}, "notes_on_the_results": {"notes": ["In 10²¹ V/m², Vzz comes out as +6.37 (asymmetry 0.24) at Ce. That isn't given as a value, since the f shell may be partly filled, and this calculation can't be relied on for which of its orbitals are filled.", "The remaining notes are on the crystal's structure and ground state.", "The magnetic order is undecided, since the lowest states are too close to rank with confidence.", "The gap depends on the order: in r²SCAN+rVV10 and on the same k-points, another state, with a net moment of 1.0 μB per formula unit, has a gap that is 0.12 eV narrower.", "Beside the open 4f shell of trivalent Ce, the gap in r²SCAN+rVV10 usually opens at the 4f levels, and one of this size was typically a third of HSE06's in our tests."]}, "run_times": {"this_property": ["r²SCAN+rVV10 single point with electric field gradients (24 atoms, 72 k-points, spin-polarised): 2.2 min on 16 vCPUs (Intel Xeon)."]}}